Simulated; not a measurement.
{"material": "amorphous Hf₃₁Y₂₉Zr₂₆Al₁₄ oxide", "family": "amorphous high-κ oxides", "design": {"base": "Hf", "second": "Zr", "second_percent": 26, "third": "Al", "third_percent": 14, "fourth": "Y", "fourth_percent": 29, "nitrogen": 0}, "nominal_atomic_percent": {"Al": 5.03, "Hf": 11.13, "O": 64.09, "Y": 10.41, "Zr": 9.34}, "method": "One cell of this glass, which learned potentials quenched from the melt and DFT then relaxed. One cell's values scatter about the glass's. Springs kept the hot anions from pairing. So fast a quench leaves more disorder than a real glass has, and the composition may really crystallise or unmix. VASP then calculated the cells in r²SCAN+rVV10 at one k-point, without spin. A learned potential proposes how the ions follow a strain or a field, and directions in which it slides are pinned. That can leave one cell's modulus a fifth too high. The moduli are Voigt's averages, an upper bound. Neighbours are counted within 1.32 times the cation's usual distance to its three nearest anions, and their means are over the cations. The mean bond length averages each kind of bond's median. The formation energy is from the elements' crystals and molecules, with no correction. The electrons' responses are plain r²SCAN's. The spectrum is of independent electrons on a finer mesh, with the empty bands raised by HSE06's shift. Tauc's line is fitted where α is 30,000 to 200,000 per cm, and no gap is given where it ends well below the cells' lowest transitions. The index is at 633 nm, from ε∞ in a finite field, with that spectrum's dispersion.", "check_against_measurements": {"summary": "Against measurements on dense films and bulk glasses of oxides and oxynitrides, this method's mean error, and its root-mean-square error in a change, were: density 1% low and 5% (45 cases); Young's modulus 18% low and 21% (29 cases); index 1% high and 3% (34 cases); dielectric constant κ 3% low and 37% (76 cases); Tauc gap 13% low and 23% (31 cases, and 1 with no value). Over amorphous materials of all sorts, they were 1% high and 2% for 50 bond lengths, and 1% high and 13% for 53 coordination numbers. No formation energy or thermal conductivity was compared.", "properties": {"density": {"bar": "met", "least_change_taken_as_resolved": "12%"}, "Young's modulus": {"bar": "missed, with an error in a change of 21% (23% among films), against a bar of 11% and 64% for predicting no change", "least_change_taken_as_resolved": "26%"}, "refractive index": {"bar": "missed, with an error in a change of 4.1% among films, against a bar of 3.5% and 19% for predicting no change", "least_change_taken_as_resolved": "7%"}, "dielectric constant κ": {"bar": "missed, with an error in a change of 37% (45% among films), against a bar of 15% and 90% for predicting no change", "least_change_taken_as_resolved": "57%"}, "Tauc gap": {"bar": "missed, with an error in a change of 23%, against a bar of 9% and 39% for predicting no change", "least_change_taken_as_resolved": "26%"}, "mean bond length": {"bar": "missed, with an error in a change of 2.7% among films, against a bar of 2% and 22% for predicting no change", "least_change_taken_as_resolved": "4%"}, "mean coordination number": {"bar": "missed, with an error in a change of 13% (15% among films), against a bar of 10% and 69% for predicting no change", "least_change_taken_as_resolved": "17%"}}}, "atoms_in_the_cell": {"Al": 5, "Hf": 11, "O": 66, "Y": 11, "Zr": 10}, "density_g_per_cm3": 6.411, "youngs_modulus_gpa": 139.498, "mean_coordination": 6.135, "mean_bond_length_angstrom": 2.145, "formation_energy_ev_per_atom": -3.695, "bulk_modulus_gpa": 129.826, "shear_modulus_gpa": 52.804, "failures": [], "structure_from_the_learned_potential": {"cubic_cell_side_angstrom": 10.953, "positions_angstrom": {"Al": [[3.555, 9.56, 6.989], [8.06, 7.683, 4.434], [0.84, 0.798, 4.119], [0.9, 2.976, 6.547], [3.744, 3.23, 9.846]], "Hf": [[9.205, 4.941, 7.94], [1.387, 5.203, 10.072], [5.372, 1.768, 7.868], [0.937, 4.914, 2.593], [8.934, 1.978, 6.644], [6.392, 4.742, 2.241], [10.844, 8.007, 9.285], [10.914, 9.588, 6.192], [7.453, 3.033, 9.785], [10.748, 2.386, 9.997], [9.628, 2.528, 2.126]], "O": [[10.722, 4.291, 9.101], [4.588, 5.348, 1.714], [10.382, 9.555, 2.197], [10.677, 3.597, 3.648], [0.754, 2.095, 8.045], [3.712, 9.709, 8.835], [3.672, 7.784, 6.782], [10.854, 0.359, 9.841], [8.45, 4.27, 2.478], [10.088, 0.5, 6.054], [10.744, 4.129, 1.033], [6.833, 7.902, 9.83], [2.115, 6.423, 3.491], [6.903, 8.14, 5.785], [2.381, 3.523, 2.762], [7.178, 6.052, 4.078], [3.413, 4.992, 9.68], [9.817, 9.112, 10.629], [4.481, 9.568, 5.194], [4.998, 1.08, 3.169], [1.794, 3.102, 10.416], [6.554, 3.472, 0.661], [8.607, 5.773, 6.125], [7.653, 3.605, 7.64], [1.44, 9.026, 10.093], [9.281, 6.905, 8.368], [10.811, 6.548, 10.658], [7.735, 8.523, 2.905], [10.246, 6.193, 3.161], [10.051, 9.362, 7.975], [6.557, 1.153, 9.601], [4.848, 10.174, 1.037], [8.938, 2.362, 0.135], [7.727, 1.598, 2.595], [1.573, 1.989, 5.24], [4.771, 0.031, 7.078], [7.685, 10.442, 0.955], [10.166, 3.654, 6.403], [7.21, 10.741, 4.367], [5.484, 3.549, 9.145], [5.648, 3.669, 3.789], [1.909, 4.401, 6.297], [7.052, 1.17, 6.472], [2.12, 0.739, 2.833], [3.546, 1.939, 8.615], [8.012, 3.138, 5.016], [4.115, 2.344, 0.425], [4.337, 7.548, 0.076], [6.188, 6.179, 7.799], [1.834, 10.032, 7.013], [9.538, 8.629, 4.842], [0.254, 1.537, 1.038], [1.081, 10.023, 4.477], [7.345, 9.752, 7.856], [1.379, 6.567, 8.481], [4.209, 5.467, 5.513], [2.248, 8.842, 1.737], [9.034, 1.833, 8.674], [8.131, 4.963, 9.786], [7.015, 6.304, 1.038], [4.734, 8.051, 2.879], [2.363, 0.227, 0.089], [5.103, 2.766, 6.103], [1.898, 5.747, 0.978], [10.132, 0.962, 3.371], [0.861, 7.574, 5.815]], "Y": [[9.128, 5.712, 0.714], [6.444, 8.47, 1.106], [0.507, 8.109, 3.526], [5.571, 5.856, 9.988], [6.342, 4.699, 6.088], [8.603, 10.639, 9.549], [3.414, 3.505, 4.774], [4.958, 7.402, 4.932], [5.99, 1.184, 1.04], [3.733, 10.182, 3.133], [1.93, 0.401, 8.729]], "Zr": [[6.494, 1.836, 4.309], [6.399, 10.165, 6.115], [0.471, 10.213, 0.598], [3.436, 9.359, 10.705], [3.374, 6.876, 1.845], [9.182, 4.775, 4.414], [8.605, 10.417, 2.821], [2.208, 6.414, 6.634], [7.467, 7.703, 7.989], [2.343, 2.031, 1.302]]}}, "structure_relaxed_by_dft": {"cubic_cell_side_angstrom": 10.932, "positions_angstrom": {"Al": [[3.527, 9.535, 6.962], [8.041, 7.657, 4.43], [0.835, 0.786, 4.099], [0.894, 2.958, 6.523], [3.743, 3.25, 9.82]], "Hf": [[9.186, 4.92, 7.915], [1.383, 5.186, 10.05], [5.358, 1.776, 7.851], [0.939, 4.911, 2.576], [8.896, 1.975, 6.643], [6.376, 4.732, 2.242], [10.845, 7.987, 9.278], [10.862, 9.553, 6.191], [7.437, 3.025, 9.777], [10.718, 2.367, 9.973], [9.608, 2.52, 2.119]], "O": [[10.679, 4.278, 9.101], [4.541, 5.339, 1.884], [10.365, 9.543, 2.211], [10.665, 3.589, 3.643], [0.737, 2.097, 8.028], [3.723, 9.679, 8.802], [3.669, 7.759, 6.779], [10.852, 0.337, 9.808], [8.435, 4.26, 2.471], [10.032, 0.48, 6.07], [10.72, 4.119, 1.019], [6.94, 7.926, 9.805], [2.102, 6.409, 3.488], [6.89, 8.137, 5.759], [2.357, 3.498, 2.748], [7.151, 6.025, 4.078], [3.418, 5.007, 9.663], [9.836, 9.09, 10.633], [4.424, 9.532, 5.187], [4.958, 1.103, 3.159], [1.797, 3.096, 10.39], [6.533, 3.46, 0.671], [8.63, 5.803, 6.101], [7.636, 3.58, 7.62], [1.466, 9.01, 10.059], [9.318, 6.841, 8.401], [10.814, 6.542, 10.66], [7.727, 8.482, 2.893], [10.222, 6.183, 3.133], [9.909, 9.256, 7.946], [6.531, 1.154, 9.576], [4.849, 10.161, 1.034], [8.911, 2.339, 0.143], [7.712, 1.593, 2.597], [1.57, 1.967, 5.222], [4.712, 0.061, 7.039], [7.686, 10.426, 0.951], [10.144, 3.641, 6.393], [7.169, 10.704, 4.348], [5.478, 3.565, 9.115], [5.646, 3.661, 3.801], [1.9, 4.38, 6.273], [7.018, 1.167, 6.448], [2.074, 0.7, 2.792], [3.531, 1.969, 8.586], [8.001, 3.135, 5.008], [4.118, 2.357, 0.409], [4.377, 7.527, 0.077], [6.277, 6.206, 7.764], [1.789, 9.982, 7.036], [9.508, 8.622, 4.83], [0.252, 1.538, 1.03], [1.061, 10.003, 4.496], [7.283, 9.774, 7.841], [1.375, 6.548, 8.466], [4.202, 5.453, 5.527], [2.218, 8.829, 1.72], [9.009, 1.824, 8.67], [8.101, 4.949, 9.774], [6.967, 6.277, 1.016], [4.713, 8.072, 2.869], [2.389, 0.23, 0.078], [5.1, 2.78, 6.092], [1.906, 5.735, 0.972], [10.105, 0.963, 3.378], [0.848, 7.559, 5.812]], "Y": [[9.108, 5.716, 0.714], [6.436, 8.453, 1.087], [0.507, 8.095, 3.522], [5.624, 5.875, 9.894], [6.327, 4.692, 6.072], [8.574, 10.603, 9.565], [3.415, 3.499, 4.748], [4.943, 7.379, 4.906], [5.977, 1.18, 1.034], [3.726, 10.168, 3.12], [1.94, 0.419, 8.713]], "Zr": [[6.479, 1.838, 4.303], [6.351, 10.149, 6.101], [0.502, 10.188, 0.619], [3.446, 9.335, 10.667], [3.363, 6.879, 1.838], [9.175, 4.766, 4.399], [8.586, 10.391, 2.827], [2.21, 6.388, 6.619], [7.568, 7.745, 7.944], [2.351, 2.025, 1.287]]}}, "run_times": ["melt and quench on the learned potential PET-MAD-S 1.6, 6 runs (98 to 103 atoms): 6,824 to 12,805 s each on 4 vCPUs (AMD EPYC).", "r²SCAN+rVV10 relaxation in VASP, 6 runs (98 to 103 atoms): 237 to 653 s each on 16 vCPUs (AMD EPYC, Intel Xeon).", "r²SCAN response to a field in VASP, 4 runs (98 to 103 atoms): 866 to 2,305 s each on 16 vCPUs (AMD EPYC, Intel Xeon).", "r²SCAN+rVV10 force constants in VASP, 4 runs (98 to 103 atoms): 477 to 1,071 s each on 16 vCPUs (AMD EPYC, Intel Xeon).", "r²SCAN+rVV10 elastic constants in VASP, 6 runs (98 to 103 atoms): 825 to 1,322 s each on 16 vCPUs (AMD EPYC, Intel Xeon).", "HSE06 levels in VASP, 4 runs (98 to 103 atoms): 196 to 345 s each on 16 vCPUs (AMD EPYC, Intel Xeon).", "r²SCAN optical spectrum in VASP, 4 runs (98 to 103 atoms): 607 to 1,011 s each on 16 vCPUs (AMD EPYC)."]}